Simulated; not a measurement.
{"formula": "CsYGeI6", "space_group": "P312", "property": "refractive index and optical absorption", "method": {"name": "r²SCAN+rVV10 by independent particles, moved to HSE06's gap, without excitons, local fields, phonons or spin–orbit coupling", "program": "dft", "known_error": "In our tests on 54 crystals with direct gaps over 1.2 eV, it missed the refractive index measured below the gap by 3% on average, while Abbe numbers were about a quarter too high, and absorption near the edge was often only half the measured."}, "notes": ["If p, d or f levels of I form a band edge, spin–orbit coupling mixes them, which can shrink the spread between polarisations.", "The onsets share the error of HSE06's gap. In our tests on 31 oxides and halides of Zn, Cd, Ga, In, Ge, Sn or Sb, HSE06's gap was nearly always narrower than the measured one, by 0.55 eV on average.", "Coordinates of k are in the reciprocal axes of the conventional cell.", "The remaining notes are on the crystal's structure and ground state.", "The gap of a halide in r²SCAN+rVV10 is typically 25 to 35% too narrow, by our tests.", "With spin–orbit coupling a gap in r²SCAN+rVV10 is usually too narrow, so it needn't be nearer the real one than the gap without."], "caution": "Some of these results are doubtful; see the notes after them.", "structure": {"cell": {"a": 7.715, "c": 8.451}, "sites": [["Cs", "1a", 0, 0, 0], ["Y", "1d", "1/3", "2/3", 0.5], ["Ge", "1f", "2/3", "1/3", 0.5], ["I", "6l", 0.368, 0.003, 0.7059]], "relaxed_in": "r²SCAN+rVV10", "starting_structure": "a calculated one from the Alexandria database"}, "values": {"refractive_index_at_long_wavelengths": 2.06, "electronic_permittivity": 4.24, "refractive_index_at_589_nm": 2.18, "refractive_index_at_589_nm_by_polarisation": {"across c": 2.21, "along c": 2.12}, "birefringence_at_long_wavelengths": 0.057, "birefringence_at_589_nm": 0.088, "abbe_number": 11, "onset_of_direct_absorption_at_1_per_μm_eV": 3.79, "onset_above_band_gap_eV": 0.01, "onset_of_direct_absorption_at_10_per_μm_eV": 3.8, "direct_absorption_at_589_nm_per_μm": 0, "efficiency_of_an_ideal_solar_cell_0.5_μm_thick_by_direct_absorption_percent": 0.3}, "ground_state": {"method": "r²SCAN+rVV10", "program": "dft", "energy_above_hull_meV_per_atom": 48, "magnetic_order": "none"}, "notes_on_the_results": {"notes": ["Every transition is moved up by 0.52 eV, which makes the least direct gap 3.79 eV, as in HSE06. That is also its band gap, to within 0.02 eV.", "The transition across r²SCAN+rVV10's least direct gap, at a point near k = (0.33, 0.33, 0.39), is allowed: its Kane energy 2|p|²/m is 1.72 eV, as a mean over polarisations (2.6 across c and 0.00 along c).", "Some polarisation reaches 1 per μm at 3.79 eV, and at 3.91 eV all of them do, a spread of 0.11 eV. By axis, it is first reached at 3.79 eV across c and 3.91 eV along c.", "Up to 11 eV, the mean ε₂, smoothed by 0.1 eV, has peaks of 7.4 at 3.9 eV, 5.7 at 4.5 eV, 7.1 at 5.5 eV and 3.6 at 9.3 eV.", "Spin–orbit coupling, which is left out, narrows the least direct gap by 0.20 eV, and may move the onsets by as much."]}, "run_times": {"this_property": ["HSE06 single point with band energies (9 atoms, 3×3×3 k-mesh, bands at 6 k-points): 90 s on 16 vCPUs (Intel Xeon).", "r²SCAN+rVV10 single point with independent-particle optics (9 atoms, 4×4×4 k-mesh, 144 bands, k·p interpolation between the k-points): 2.6 min on 4 vCPUs (Intel Xeon).", "r²SCAN+rVV10 single point with independent-particle optics (9 atoms, 4×4×4 k-mesh, 1 k-point for the optics, 32 empty bands): 1.7 min on 4 vCPUs (Intel Xeon).", "Together these used 41 vCPU-minutes."]}}